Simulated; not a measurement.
{"film": "amorphous In–Ga–Zn oxide (In:Ga:Zn = 1:1:2)", "defect": "an oxygen vacancy", "method": "Plane-wave PAW DFT in VASP 6.6.1, with the potentials In_d, Ga_d_GW, Zn, O and H, at 450 eV, in a periodic amorphous cell of about 72 metal atoms, made self-consistent at the one k-point (¼, ¼, ¼). Each run begins with a rough one in PBEsol, which in a charged cell gives a BRMIX warning, as it starts from neutral atoms. Every run is a single point at a structure that r²SCAN relaxed in our DFT code, in a cell that a learned potential had quenched. A defect's structure is a minimum from a search about one site. It needn't be the lowest there, nor its charge the stable one. The cell has one defect for about 100 O, and a uniform background cancels any charge. Its O are matched to the perfect film's by the least movement, which also names any vacant site, and a distance from the defect is from the nearest of that site and its H. r²SCAN and LAK are meta-GGAs, and HSE06 is a screened hybrid. A quadrupole coupling, as NMR sees it, is C_Q = eQV_zz/h, where V_zz is the largest principal value in size of the electric field gradient at the nucleus, with the atoms at rest and no spin. η is that tensor's asymmetry, from 0 to 1, and near 1 the sign of C_Q means little. Q is 2.85783 for ²H, −25.58 for ¹⁷O, 772 for ¹¹⁵In, 107 for ⁷¹Ga and 122 for ⁶⁷Zn, in mb (Pyykkö, Mol. Phys. 116, 1328, 2018), the last good to 8%. The cores are frozen, so their polarisation is left out. The atoms described are any H, any hydroxyl's O, the nearest metal to any H on metal and, where electrons are trapped, the nearby metal or pair of metals whose spheres gain most s electrons in r²SCAN. Beside an H, those must also match the metals that hold the electrons in our DFT code. If that leaves no O or no metal, the most changed one is added, which is that within 4 Å whose 1s level the defect moves most, up or down. In, Ga and Zn count as bonded to O within 2.65, 2.35 and 2.5 Å, and to H within 2.45, 2.2 and 2.25, and H to O within 1.3.", "film's_making": "The film is modelled by 8 cubic, periodic and stoichiometric cells of 162 atoms, with no surface and no hydrogen of their own. A learned potential cooled each from a melt, at 30 K/ps from 1,900 to 700 K, at no pressure. Most compositions were cooled more slowly, but those like this one then tend to crystallise. r²SCAN relaxed the cells to zero pressure, though a cube keeps a shear stress of about 1 GPa, and aged them: it put a vacancy (neutral, and +2) or a proton at each O, or a hydride beside each metal atom, relaxed, undid that and relaxed again, and kept any form that was over 0.04 eV lower with no O–O or metal–metal bond. A wider search can still find lower ones. A sputtered or ALD film isn't made so, and its structure may differ.", "known_errors": "Against PySCF's r²SCAN with all electrons in 11 small molecules, the gradients at In, Ga and Zn were on average 10 to 12% too small with the usual potentials, and 2 to 4% with semicore ones, which free the next s and p shells. With either they were about 4% too small at O, and 3% too large at H. In four cells of amorphous InGaZnO₄, semicore potentials raised In's by 10%, Ga's by 9% and Zn's by 4%. No value here is corrected for that. In five defects' cells with the usual potentials, a cutoff of 600 eV or four k-points moved an element's in r²SCAN by under 1% on average. No larger cell was tried, and no second code has repeated a film.", "lab_check": "Against seven measured couplings of Zn, Ga and O in crystalline oxides and hydroxides, r²SCAN's median miss was 20%, which misses our bar of 15%, LAK's 20% and HSE06's 18%. r²SCAN's were 20 to 26% too small at three Ga, 43% at the one Zn, and up to 17% too large at three O. With semicore potentials, which we tried afterwards, its median miss was 18%. We found none at In or H, or in a film.", "series": "Quadrupole couplings: oxygen vacancies in amorphous In–Ga–Zn oxide (In:Ga:Zn = 1:1:2)", "cell": {"name": "cell 1, site 112", "atoms_with_no_defect": "In18 Ga18 Zn36 O90", "side_Å": 12.81, "film's_density_g/cm³": 5.67}, "charge": "+2", "metals_about_the_vacant_site_in_the_perfect_film": "In2Ga", "atoms_within_4_Å_of_the_defect_or_described_below,_by_their_numbers_in_this_cell,_xyz_in_Å": "the vacant site: 0.00 0.00 0.00; In 13: -0.80 -0.07 2.07; O 88: 0.43 1.64 1.71; O 119: 0.81 -1.45 1.80; Ga 20: 1.10 2.20 0.11; In 5: 0.83 -2.32 -0.05; O 153: -1.15 -2.33 -0.46; O 160: 2.00 1.31 -1.18; O 140: -0.37 3.10 -0.63; Zn 36: 3.33 -0.02 -0.71; O 97: 2.79 -1.89 -0.65; O 152: -2.32 1.54 2.04; O 110: -2.44 -1.57 2.17; O 150: -2.65 1.60 -1.98; O 123: -1.01 -0.71 -3.54; In 7: -1.87 3.27 0.95", "about_this_form": ["The film doesn't go back once this defect is undone, so its changes include a lasting rearrangement."], "nuclei": [{"nucleus": "¹⁷O of atom 119", "is": "the most changed O within 4 Å", "neighbours_(and_how_many_O_each_metal_has)": "Zn at 1.96 Å (4 O), In at 2.05 Å (4 O), In at 2.14 Å (5 O)", "from_the_defect_Å": 2.45, "in_the_perfect_film": "Zn at 1.91 Å (4 O), In at 2.05 Å (5 O), In at 2.26 Å (6 O)", "moved_from_there_Å": 0.47, "in_the_perfect_film_in_r²SCAN": {"C_Q_MHz": 3.68, "η": 0.61}, "C_Q_MHz": {"r²SCAN": 5.18, "LAK": 4.71, "HSE06": 5.5}, "η": {"r²SCAN": 0.57, "LAK": 0.64, "HSE06": 0.51}}, {"nucleus": "¹¹⁵In of atom 5", "is": "the most changed metal within 4 Å", "neighbours": "O at 2.03, 2.05, 2.05 and 2.09 Å; nearest metal In at 3.27 Å", "from_the_defect_Å": 2.46, "in_the_perfect_film": "O at 2.05, 2.09, 2.13, 2.13 and 2.20 Å; nearest metal Zn at 3.18 Å", "moved_from_there_Å": 0.28, "in_the_perfect_film_in_r²SCAN": {"C_Q_MHz": 102, "η": 0.49}, "C_Q_MHz": {"r²SCAN": 263, "LAK": 256, "HSE06": 277}, "η": {"r²SCAN": 0.48, "LAK": 0.5, "HSE06": 0.52}}], "other_atoms_within_4_Å": {"columns": "the atom (and its neighbours), its distance from the defect in Å, C_Q in MHz in the perfect film in r²SCAN, the same here in r²SCAN, LAK and HSE06, and η here in r²SCAN", "rows": ["In 13 (5 O, was 6 O) 2.22 221 189 184 202 0.29", "O 88 (InGaZn, was In2GaZn) 2.41 -1.92 4.68 4.37 4.88 0.07", "Ga 20 (4 O) 2.46 22.1 -21.7 -21.6 -22.6 0.78", "O 153 (In2Zn) 2.64 5.37 5.02 4.59 5.27 0.51", "O 160 (Ga2Zn) 2.66 5.98 4.90 4.50 5.10 0.50", "O 140 (InGa2Zn) 3.19 -2.55 3.27 3.02 3.42 0.15", "Zn 36 (4 O) 3.40 23.2 19.6 19.9 20.0 0.18", "O 97 (InZn3) 3.43 -2.36 -2.84 -2.72 -2.99 0.32", "O 152 (In2Zn) 3.45 4.20 5.09 4.73 5.35 0.15", "O 110 (InZn3) 3.62 1.59 0.84 0.87 0.88 0.55", "O 150 (GaZn2) 3.68 4.63 4.69 4.19 4.92 0.09", "O 123 (InGaZn2) 3.75 -2.43 -2.05 -1.93 -2.12 0.81", "In 7 (5 O, was 6 O) 3.89 -106 107 105 113 0.55"]}, "run_times": ["r²SCAN ground state, with core levels and field gradients, in VASP, 2 runs (161 to 162 atoms): 581 to 643 s each on 16 vCPUs (AMD EPYC).", "LAK ground state, with core levels and field gradients, in VASP (161 atoms): 676 s on 16 vCPUs (Intel Xeon).", "HSE06 ground state, with core levels and field gradients, in VASP (161 atoms): 2,417 s on 16 vCPUs (AMD EPYC)."]}